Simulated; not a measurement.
{"formula": "KCuP2S5", "space_group": "P2_1/c", "property": "electric field gradients and quadrupole couplings", "method": {"name": "r²SCAN", "program": "dft", "known_error": "In our tests on 74 crystals, 83 quadrupole couplings of various elements lay typically 10% from the measured ones, and within 25% four times in five, though small ones can be far off."}, "notes": ["The gradients are for atoms at rest. Vzz is the tensor's principal value of largest size. A coupling is the size of eQVzz/h, for the isotope's tabulated quadrupole moment Q (Stone, IAEA, INDC(NDS)-0833, 2021). A site's number counts its element's sites in the structure's order.", "The remaining notes are on the crystal's structure and ground state.", "r²SCAN puts Cu's and Ag's filled d levels too high, so such a compound's gap is typically 0.6 to 1.1 eV too narrow, and can close."], "structure": {"cell": {"a": 10.251, "b": 7.499, "c": 12.71, "beta": 120.96}, "sites": [["K", "4e", 0.1226, 0.1375, 0.2242], ["Cu", "4e", 0.3587, 0.6742, 0.1726], ["P", "4e", 0.312, 0.6641, 0.4227], ["P", "4e", 0.3312, 0.0667, 0.0423], ["S", "4e", 0.1282, 0.1763, 0.9684], ["S", "4e", 0.2043, 0.5895, 0.2478], ["S", "4e", 0.2185, 0.6372, 0.9668], ["S", "4e", 0.4326, 0.5205, 0.7177], ["S", "4e", 0.46, 0.2462, 0.5064]], "relaxed_in": "r²SCAN", "starting_structure": "a guess, made by putting other elements into another crystal's structure, and relaxing or resizing it with learned potentials"}, "values": {"sites": {"K": {"Vzz_1e21_V_per_m2": -0.91, "asymmetry": 0.18, "isotope": "39K", "quadrupole_coupling_size_MHz": 1.33, "highest_NQR_line_MHz": 0.671}, "Cu": {"Vzz_1e21_V_per_m2": 1.86, "asymmetry": 0.58, "Vzz_axis": "at 46° to its shortest bond (to S)", "isotope": "63Cu", "quadrupole_coupling_size_MHz": 9.91, "highest_NQR_line_MHz": 5.23}, "P1": {"Vzz_1e21_V_per_m2": 4.07, "asymmetry": 0.24}, "P2": {"Vzz_1e21_V_per_m2": 4.27, "asymmetry": 0.6}, "S1": {"Vzz_1e21_V_per_m2": 18.5, "asymmetry": 0.12, "isotope": "33S", "quadrupole_coupling_size_MHz": 31.0, "highest_NQR_line_MHz": 15.6}, "S2": {"Vzz_1e21_V_per_m2": 18.4, "asymmetry": 0.34, "isotope": "33S", "quadrupole_coupling_size_MHz": 30.9, "highest_NQR_line_MHz": 15.7}, "S3": {"Vzz_1e21_V_per_m2": 17.1, "asymmetry": 0.29, "isotope": "33S", "quadrupole_coupling_size_MHz": 28.6, "highest_NQR_line_MHz": 14.5}, "S4": {"Vzz_1e21_V_per_m2": 17.7, "asymmetry": 0.61, "isotope": "33S", "quadrupole_coupling_size_MHz": 29.7, "highest_NQR_line_MHz": 15.8}, "S5": {"Vzz_1e21_V_per_m2": -19.4, "asymmetry": 0.69, "isotope": "33S", "quadrupole_coupling_size_MHz": 32.5, "highest_NQR_line_MHz": 17.5}}}, "ground_state": {"method": "r²SCAN", "program": "dft", "energy_above_hull_meV_per_atom": 0, "magnetic_order": "none"}, "notes_on_the_results": {"notes": ["By Löwdin's projections, Cu's d orbitals hold 9.81 electrons, and dxy + dx²−y² − (dxz + dyz)/2 − dz² is +0.02, with z along the axis of Vzz. These counts move charge from anions to cations, so they compare only between sites with like neighbours, and to about 0.03 electron. A positive imbalance makes Vzz more positive, but uneven p orbitals, which aren't counted, often outweigh it."]}, "run_times": {"this_property": ["r²SCAN single point with electric field gradients (36 atoms, 48 k-points): 28 s on 16 vCPUs (Intel Xeon).", "r²SCAN single point (36 atoms, 48 k-points): 24 s on 16 vCPUs (AMD EPYC).", "Together these used 14 vCPU-minutes."]}}